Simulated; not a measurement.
{"formula": "Rb3Ac2PaTe6", "space_group": "C2/m", "property": "magnetic ground state among collinear orders", "method": {"name": "r²SCAN+rVV10", "program": "dft", "known_error": "On compounds of Ce, Yb and the actinides in our tests, it told rightly whether a magnet has a net moment or is an antiferromagnet in 29 of 41, and gave moments to 30 of 43 that have no magnetic order."}, "notes": ["The moments are spins alone, and a site's is that within a sphere whose radius is about 0.4 of its atom's shortest bond.", "The values with spin–orbit coupling rest on a further run, with no atom moved and the spins started along c. All the others leave it out.", "Few compounds of Pa have been made, so a missing competing phase is likelier than usual.", "A partly filled 5f shell has several states in r²SCAN, and a calculation can end in one that is up to 0.1 eV per atom above the lowest, with another gap and another ranking of the magnetic orders. In our tests, r²SCAN's volumes for metals with moments on uranium, plutonium or americium ran from 6% too small to 15% too large.", "DFT can miss strong correlation in the 5f bands of protactinium, so the real states at the Fermi level may be quite different.", "r²SCAN+rVV10 can give a metal moments that are too large, or that the real one lacks, and can choose the wrong order."], "caution": "Some of these results are doubtful; see the notes after them.", "values": {"magnetic_order": "antiferromagnetic", "kind_of_order_is_decided_in_this_method": false, "net_moment_μB_per_formula_unit": 0.0, "site_moments_μB": {"Pa": [1.58, -1.58]}, "with_spin_orbit": {"sizes_of_spin_moments_μB": {"Pa": 1.41}}, "without_it_on_the_same_k_points": {"sizes_of_spin_moments_μB": {"Pa": 1.57}}, "list_of_orders": [{"order": "parallel spins", "energy_meV_per_magnetic_atom": 0}, {"order": "the ground state's order (spins opposed in 2/3 of the Pa–Pa pairs at 8.24 Å and none at 8.88 Å)", "energy_meV_per_magnetic_atom": 3.5}, {"order": "spins opposed in 2/3 of the Pa–Pa pairs at 8.24 Å and all at 8.88 Å", "energy_meV_per_magnetic_atom": 6.2}, {"order": "spins opposed in 2/3 of the Pa–Pa pairs at 8.24 Å and half at 8.88 Å", "energy_meV_per_magnetic_atom": 10.1}]}, "structure": {"cell": {"a": 8.248, "b": 14.275, "c": 8.88, "beta": 108.03}, "sites": [["Rb", "2a", 0, 0, 0], ["Rb", "4g", 0, 0.3296, 0], ["Ac", "4h", 0, 0.1658, 0.5], ["Pa", "2d", 0, 0.5, 0.5], ["Te", "4i", 0.2522, 0, 0.7153], ["Te", "8j", 0.2313, 0.3395, 0.7137]], "relaxed_in": "r²SCAN+rVV10", "starting_structure": "a calculated one from the Alexandria database"}, "ground_state": {"method": "r²SCAN+rVV10", "program": "dft", "energy_above_hull_meV_per_atom": 26}, "notes_on_the_results": {"notes": ["By their coarse meshes of k-points, the list's energies can be several meV off.", "The moments on protactinium are the spins alone, without the orbital moment, which opposes the spin and is usually as large or larger. The real moments on protactinium, and their order, may be quite different, and in many such metals they vanish.", "The magnetic order is undecided, since the orders that were compared may have ended in different structures or states. The values are for the one that ends lowest. Spins are opposed in 2/3 of the Pa–Pa pairs at 8.24 Å and in none at 8.88 Å. The spins form alternating (110) layers, 6.9 Å apart. With its spins parallel, the net moment is 1.98 μB per formula unit, which counts the spin outside the spheres too.", "This is the lowest state found from eight collinear starts. The list's distances and energies, per Pa, are from rougher runs with fewer k-points, on the structure relaxed from parallel spins. With the two compared states relaxed and with the full k-points, this state lies 45 meV per Pa below parallel spins. The list leaves out further states, from +44 up.", "In its magnetic order, a distortion shifts atoms by up to 0.01 Å, which is averaged out in the structure that is given.", "The spins lie far apart for so large a coupling. So the final difference probably comes from a distortion or a state that only one of the orders reached."]}}